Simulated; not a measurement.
{"formula": "Ag3Mg2F7", "space_group": "I4/mmm", "property": "relaxed structure and formation energy", "method": {"name": "r²SCAN", "program": "dft", "known_error": "On oxides and halides in our tests, it missed measured formation enthalpies by 0.07 eV per atom and volumes by 1% on average. Its competing phases and elements may have used one too. Put on one zero, their energies agreed within 0.13 meV per atom in nine of ten, but about one magnetic run in fifty ended in another state."}, "notes": ["A learned potential took the relaxation's first steps, and DFT finished it. No distortion of lower symmetry was looked for, except any that an order of spins or orbitals brings, so the crystal may be unstable against one.", "The hull is built from a list of measured and predicted phases of these elements, in the same method. Most of those were relaxed by a learned potential and then loosely by DFT, which in a few left the potential's cell as it was.", "In our tests the cohesive energies of 22 transition metals missed by 0.4 eV per atom on average, and a compound carries its elements' errors in proportion.", "A label such as Ag1 counts that element's sites, in the structure's order.", "The formation energy is relative to fcc Ag, hcp Mg and F₂ molecules.", "Our list of phases has no other structure of this formula, so none was compared.", "r²SCAN puts Cu's and Ag's filled d levels too high, so such a compound's gap is typically 1 to 2 eV too narrow, and can close."], "structure": {"cell": {"a": 3.895, "c": 20.02}, "sites": [["Ag", "2a", 0, 0, 0], ["Ag", "4e", 0, 0, 0.189], ["Mg", "4e", 0, 0, 0.4015], ["F", "2b", 0, 0, 0.5], ["F", "4e", 0, 0, 0.3032], ["F", "8g", 0, 0.5, 0.097]], "relaxed_in": "r²SCAN", "before_relaxation": {"source": "a calculated one from the Alexandria database", "space_group": "I4/mmm", "cell": {"a": 3.971, "c": 20.424}, "sites": [["Ag", "2a", 0, 0, 0], ["Ag", "4e", 0, 0, 0.1899], ["Mg", "4e", 0, 0, 0.4017], ["F", "2b", 0, 0, 0.5], ["F", "4e", 0, 0, 0.3035], ["F", "8g", 0, 0.5, 0.0971]]}}, "values": {"formation_energy_eV_per_atom": -2.478, "energy_above_hull_meV_per_atom": 28, "cohesive_energy_eV_per_atom": 3.99, "band_gap_eV": 2.1, "gap_is_direct": false, "least_direct_gap_eV": 2.48, "density_g_per_cm3": 5.52, "volume_Å3_per_atom": 12.66, "magnetic_order": "none", "dimensions_of_bonding": 3, "is_polar": false, "nearest_neighbours_Å": {"Mg–F": 1.95, "Ag–F": 2.29}, "neighbours": {"Ag1": "12 F at 2.75 Å [AgF₁₂ cuboctahedron]", "Ag2": "9 F (1 at 2.29, 4 at 2.68 and 4 at 2.76 Å)", "Mg": "6 F (4 at 1.95 and 2 at 1.97 Å) [MgF₆ octahedron]", "F1": "2 Mg at 1.97 Å (180° apart) and 4 Ag at 2.75 Å", "F2": "1 Mg at 1.97 Å and 5 Ag (1 at 2.29 and 4 at 2.76 Å)", "F3": "2 Mg at 1.95 Å (178° apart) and 4 Ag (2 at 2.68 and 2 at 2.75 Å)"}, "shortest_distances_of_other_pairs_Å": {"Ag–Mg": 3.3, "Ag–Ag": 3.68, "Mg–Mg": 3.9}, "lowest_mixture_of_other_formulas": [{"formula": "AgMgF3", "space_group": "R-3c", "share_of_atoms": 0.833, "formation_energy_eV_per_atom": -2.775, "structure_is_from": "the Materials Project"}, {"formula": "AgF", "space_group": "P6_3/mmc", "share_of_atoms": 0.167, "formation_energy_eV_per_atom": -1.159, "structure_is_from": "our own calculations"}], "energy_above_that_mixture_meV_per_atom": 28}, "notes_on_the_results": {"notes": ["Through its 12 F, Ag1 shares faces with 6 Ag and 8 Mg, and corners with 12 Ag. Through its 9 F, Ag2 shares faces with 5 Ag and 4 Mg, edges with 4 Ag, and corners with 8 Ag and 1 Mg. Through its 6 F, Mg shares faces with 8 Ag, and corners with 1 Ag and 5 Mg (Mg–F–Mg 178 to 180°).", "The AgF in the mixture lies 20 meV per atom below a measured form, which is in space group Fm-3m (COD 9008598).", "The relaxed crystal is itself among the listed phases, one from Alexandria.", "No moments survive from a start with parallel spins.", "The band gap is indirect, from the zone-boundary point k = (0.5, 0, 0.5) to Γ. The least direct gap lies at Γ. Here k is in the reciprocal axes of the conventional cell."]}, "run_times": {"relaxation_and_ground_state": ["The learned potential PET-MAD, first guess at the structure, which DFT may not use (12 atoms): 13 s on 4 vCPUs (AMD EPYC).", "r²SCAN single point (12 atoms, 72 k-points, spin-polarised): 8 s on 4 vCPUs (AMD EPYC).", "r²SCAN relaxation (12 atoms, 72 k-points, 6 steps): 9 s on 4 vCPUs (AMD EPYC).", "r²SCAN relaxation (12 atoms, 256 k-points, 2 steps): 6 s on 16 vCPUs (AMD EPYC).", "r²SCAN single point with band energies, 2 runs (12 atoms, 64 k-points): 7 s (bands at 18 k-points) and 10 s (bands at 57 k-points) on 4 vCPUs (AMD EPYC).", "Together these used 4.7 vCPU-minutes."]}}